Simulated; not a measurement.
{"material": "Ti₃Sb on ZnTe(110)", "family": "metallic compounds on III–V and II–VI semiconductors", "design": {"semiconductor": "ZnTe", "face": "(110)", "contact": "Ti3Sb"}, "name": "Ti₃Sb on ZnTe(110)", "semiconductor": "ZnTe", "semiconductor_face": "(110)", "contact": "Ti3Sb", "contact_structure": "relaxed from COD 1531827", "contact_space_group": "Pm-3n", "spin": "none, so any magnetic order is left out", "terminating_element": null, "segregated_element": null, "method": "Periodic cells of alternating semiconductor and contact, each with two interfaces and its own orientation of the contact, which takes the strain. The learned potential PET-MAD chose each cell's endings and arrangement. Our DFT code then relaxed all but the semiconductor's middle in r²SCAN (PAW, 480 eV). A barrier joins r²SCAN's Fermi level to the bulk's HSE06 band edges through the electrostatic potential in that middle, with spin–orbit coupling in the valence edge. It and the interface energy are means of the cell's two interfaces. The interface energy is against the bulk semiconductor and the strained contact, whose strain energy is the learned potential's, at the chemical potentials given, which are in the middle of any range that is left free, and against the pure element for any added atoms. That with no reservoir has each cell at the potentials that favour it least, of those that the two crystals allow. A relaxation has settled once its forces are under 0.12 eV/Å and the next step promises under 0.03 eV, or once they are under 0.35 eV/Å and two steps have gained under 0.03 eV.", "check_against_measurements": {"summary": "This method failed its comparison with measurements on such contacts. Against 47 published barriers of cleanly laid contacts on III–V crystals, nearly all pure metals and two on an antimony-covered face, it was 0.30 eV off (root mean square), and 0.19 eV too low on average. The difference between two contacts on one crystal was 0.22 eV off, which is worse than the 0.17 eV of predicting none, though the difference between two semiconductors under one metal did beat that. These compounds, the ordered alloys and interface energies are unchecked. So these values are this method's, and aren't known to be a real contact's.", "properties": {}}, "notes": ["with one cell, the barrier is that of the arrangement found, and another search could give a different one", "every interface is clean and at 0 K; the search lets the outer 3 to 4 Å of each crystal mix, which for a reactive metal can take up most or all of the contact, as that may be only 11 Å thick", "the search is short and can miss the lowest arrangement, and the barriers have no image lowering or band bending", "the k-mesh is shifted to leave out the zone's centre, so states at a band's very edge aren't sampled; a negative barrier means that the Fermi level lies in the band, and its size is rough", "VASP supplied the band edges' small steps from the k-mesh to the true extrema, and the spin–orbit shift", "the comparison with measurements above has no II–VI crystal; in a separate one, electron barriers on ZnS, ZnTe and CdTe were nearly 0.4 eV too low"], "caution": "Some of these results are doubtful; see the notes after them.", "electron_barrier_eV": 1.0, "hole_barrier_eV": 0.95, "hse06_band_gap_eV": 1.96, "interface_energy_J_per_m2": 0.32, "interface_energy_with_no_reservoir_J_per_m2": 0.86, "values_are": "means over the cells", "cells_without_a_result": 0, "barrier_standard_error_eV": 0.14, "barrier_standard_error_is": "from the 0.14 eV by which such a contact's cells usually scatter", "chemical_potentials_against_the_elements_eV": {"Zn": -0.57, "Te": -0.57, "Ti": -0.29, "Sb": -0.87}, "cells": [{"contact_face": "(110)", "contact_strains_percent": [1.8, 1.8], "area_angstrom2": 79.3, "formula": "Sb16Te39Ti53Zn32", "electron_barrier_eV": 1.0, "hole_barrier_eV": 0.95, "interface_energy_J_per_m2": 0.32, "k_mesh": [4, 4, 1], "largest_force_eV_per_angstrom": 0.106, "relaxation_settled": true, "thickest_mixed_layer_angstrom": 0.2, "contact_atoms": 69, "contact_atoms_over_3.6_angstrom_from_the_semiconductors": 48, "structure_from_the_learned_potential": {"lattice_angstrom": [[4.324, 6.115, 0.0], [-8.647, 6.115, 0.0], [-4.092, -1.733, 43.135]], "species": ["Ti", "Ti", "Ti", "Ti", "Sb", "Sb", "Sb", "Sb", "Ti", "Ti", "Ti", "Ti", "Ti", "Ti", "Ti", "Ti", "Zn", "Ti", "Te", "Te", "Te", "Te", "Te", "Te", "Te", "Zn", "Zn", "Zn", "Zn", "Zn", "Zn", "Te", "Te", "Te", "Te", "Te", "Te", "Zn", "Zn", "Zn", "Te", "Te", "Te", "Zn", "Zn", "Zn", "Te", "Te", "Te", "Zn", "Zn", "Zn", "Te", "Te", "Te", "Zn", "Zn", "Zn", "Te", "Te", "Te", "Zn", "Zn", "Zn", "Te", "Te", "Te", "Zn", "Zn", "Zn", "Te", "Zn", "Te", "Te", "Zn", "Zn", "Zn", "Zn", "Zn", "Te", "Te", "Te", "Te", "Te", "Te", "Ti", "Te", "Zn", "Te", "Ti", "Ti", "Ti", "Ti", "Ti", "Ti", "Ti", "Sb", "Sb", "Sb", "Sb", "Ti", "Ti", "Ti", "Ti", "Ti", "Ti", "Ti", "Ti", "Ti", "Ti", "Ti", "Ti", "Sb", "Sb", "Sb", "Sb", "Ti", "Ti", "Ti", "Ti", "Ti", "Ti", "Ti", "Ti", "Ti", "Ti", "Ti", "Ti", "Sb", "Sb", "Sb", "Sb", "Ti", "Ti", "Ti", "Ti", "Ti", "Ti", "Ti", "Ti"], "cartesian_positions_angstrom": [[1.55, 2.384, -17.324], [-1.718, 2.429, -17.304], [-2.788, 5.448, -17.266], [-6.021, 5.506, -17.245], [4.23, 6.262, -16.586], [-0.065, 4.679, -16.456], [-0.112, 9.285, -16.433], [-4.358, 7.81, -16.425], [1.496, 6.876, -15.563], [2.593, 4.013, -15.54], [-1.526, 6.932, -15.511], [-2.91, 10.159, -15.421], [-6.582, 7.052, -14.81], [-4.334, 5.503, -14.789], [-2.208, 3.861, -14.751], [-0.132, 2.397, -14.747], [3.884, 5.645, -13.855], [0.428, 5.311, -13.648], [-2.218, 6.03, -12.999], [-6.354, 4.95, -12.991], [1.91, 3.04, -12.976], [2.083, 7.688, -12.958], [0.007, 4.711, -9.9], [-4.345, 10.832, -9.889], [-4.319, 4.702, -9.837], [2.161, 3.436, -9.265], [-2.159, 3.444, -9.26], [-2.177, 9.6, -9.206], [-0.002, 6.091, -7.619], [-4.328, 12.187, -7.613], [-4.323, 6.081, -7.596], [-6.49, 7.614, -7.557], [2.166, 7.618, -7.554], [-2.168, 7.618, -7.551], [-4.324, 4.586, -5.405], [-4.324, 10.701, -5.405], [0.0, 4.586, -5.405], [-2.162, 9.172, -5.405], [-6.486, 9.172, -5.405], [-2.162, 3.057, -5.405], [-2.162, 7.643, -3.243], [-6.486, 7.643, -3.243], [-2.162, 1.529, -3.243], [-4.324, 6.115, -3.243], [-8.647, 6.115, -3.243], [0.0, 6.115, -3.243], [-4.324, 4.586, -1.081], [-4.324, 10.701, -1.081], [0.0, 4.586, -1.081], [-2.162, 9.172, -1.081], [-6.486, 9.172, -1.081], [-2.162, 3.057, -1.081], [-2.162, 7.643, 1.081], [-6.486, 7.643, 1.081], [-2.162, 1.529, 1.081], [-4.324, 6.115, 1.081], [-8.647, 6.115, 1.081], [0.0, 6.115, 1.081], [-4.324, 4.586, 3.243], [-4.324, 10.701, 3.243], [0.0, 4.586, 3.243], [-2.162, 9.172, 3.243], [-6.486, 9.172, 3.243], [-2.162, 3.057, 3.243], [-2.162, 7.643, 5.405], [-6.486, 7.643, 5.405], [-2.162, 1.529, 5.405], [-4.324, 6.115, 5.405], [-8.647, 6.115, 5.405], [0.0, 6.115, 5.405], [-4.357, 4.526, 7.531], [2.163, 3.096, 7.56], [-4.295, 10.692, 7.576], [-0.001, 4.585, 7.576], [-2.152, 3.048, 7.578], [-2.174, 9.096, 7.598], [-4.346, 6.454, 9.224], [-0.003, 0.3, 9.417], [0.047, 6.277, 9.57], [-2.182, 7.661, 9.779], [-2.149, 1.673, 9.822], [-6.486, 7.799, 9.841], [0.65, 4.801, 12.192], [-8.491, 6.11, 12.387], [-0.221, 8.857, 12.463], [1.57, 2.32, 12.861], [-4.473, 8.877, 12.988], [-1.626, 2.084, 13.075], [-2.658, 5.75, 13.099], [2.574, 5.099, 14.133], [0.113, 6.726, 14.18], [-2.15, 8.327, 14.277], [-0.419, 3.795, 14.744], [-3.546, 3.732, 14.817], [-4.737, 6.764, 14.886], [-7.943, 6.869, 14.952], [-1.999, 1.416, 15.873], [-6.274, 4.535, 15.89], [-6.433, 9.047, 15.912], [-1.968, 6.057, 16.124], [0.72, 5.271, 16.673], [-0.359, 8.3, 16.716], [-3.628, 8.318, 16.756], [-4.726, 11.387, 16.754], [-6.331, 6.798, 17.642], [-2.038, 3.701, 17.631], [-4.176, 5.263, 17.674], [0.132, 2.193, 17.66], [-5.782, 9.874, 18.618], [-1.446, 6.846, 18.726], [-2.557, 9.833, 18.612], [1.766, 6.784, 18.621], [-4.176, 7.553, 19.483], [0.144, 4.503, 19.446], [-4.163, 12.15, 19.476], [0.155, 9.092, 19.476], [-5.781, 5.29, 20.366], [-1.442, 2.24, 20.348], [-6.883, 8.314, 20.353], [-2.583, 5.222, 20.373], [-4.17, 9.86, 21.287], [0.152, 6.795, 21.286], [-2.009, 8.332, 21.301], [2.318, 5.265, 21.279], [-7.917, 6.826, 22.216], [-3.623, 3.758, 22.22], [-4.744, 6.782, 22.228], [-0.401, 3.712, 22.199], [-6.338, 4.504, 23.106], [-1.991, 1.447, 23.077], [-6.327, 9.099, 23.108], [-2.027, 6.02, 23.102], [-3.621, 8.343, 23.97], [0.713, 5.312, 23.878], [-4.711, 11.382, 23.969], [-0.396, 8.294, 23.922], [-6.33, 6.806, 24.902], [-2.028, 3.713, 24.901], [-4.195, 5.262, 24.948], [0.164, 2.197, 24.921]]}, "structure_relaxed_in_r2scan": {"lattice_angstrom": [[4.324, 6.115, 0.0], [-8.647, 6.115, 0.0], [-4.091, -1.74, 43.165]], "species": ["Ti", "Ti", "Ti", "Ti", "Sb", "Sb", "Sb", "Sb", "Ti", "Ti", "Ti", "Ti", "Ti", "Ti", "Ti", "Ti", "Zn", "Ti", "Te", "Te", "Te", "Te", "Te", "Te", "Te", "Zn", "Zn", "Zn", "Zn", "Zn", "Zn", "Te", "Te", "Te", "Te", "Te", "Te", "Zn", "Zn", "Zn", "Te", "Te", "Te", "Zn", "Zn", "Zn", "Te", "Te", "Te", "Zn", "Zn", "Zn", "Te", "Te", "Te", "Zn", "Zn", "Zn", "Te", "Te", "Te", "Zn", "Zn", "Zn", "Te", "Te", "Te", "Zn", "Zn", "Zn", "Te", "Zn", "Te", "Te", "Zn", "Zn", "Zn", "Zn", "Zn", "Te", "Te", "Te", "Te", "Te", "Te", "Ti", "Te", "Zn", "Te", "Ti", "Ti", "Ti", "Ti", "Ti", "Ti", "Ti", "Sb", "Sb", "Sb", "Sb", "Ti", "Ti", "Ti", "Ti", "Ti", "Ti", "Ti", "Ti", "Ti", "Ti", "Ti", "Ti", "Sb", "Sb", "Sb", "Sb", "Ti", "Ti", "Ti", "Ti", "Ti", "Ti", "Ti", "Ti", "Ti", "Ti", "Ti", "Ti", "Sb", "Sb", "Sb", "Sb", "Ti", "Ti", "Ti", "Ti", "Ti", "Ti", "Ti", "Ti"], "cartesian_positions_angstrom": [[1.563, 2.412, -17.338], [-1.719, 2.453, -17.318], [-2.771, 5.436, -17.283], [-6.021, 5.516, -17.283], [4.23, 6.299, -16.606], [-0.059, 4.684, -16.428], [-0.117, 9.298, -16.434], [-4.34, 7.803, -16.426], [1.479, 6.895, -15.615], [2.617, 4.019, -15.565], [-1.52, 6.953, -15.512], [-2.96, 10.175, -15.453], [-6.577, 7.043, -14.858], [-4.343, 5.5, -14.785], [-2.229, 3.844, -14.756], [-0.124, 2.396, -14.759], [3.841, 5.625, -13.83], [0.422, 5.279, -13.621], [-2.21, 6.029, -12.997], [-6.391, 4.946, -13.009], [1.924, 3.026, -12.981], [2.11, 7.619, -12.945], [0.009, 4.704, -9.909], [-4.338, 10.83, -9.868], [-4.322, 4.698, -9.839], [2.165, 3.43, -9.259], [-2.158, 3.444, -9.246], [-2.175, 9.594, -9.189], [-0.002, 6.074, -7.637], [-4.33, 12.176, -7.618], [-4.328, 6.067, -7.607], [-6.493, 7.608, -7.542], [2.166, 7.611, -7.542], [-2.169, 7.607, -7.535], [-4.324, 4.586, -5.405], [-4.324, 10.701, -5.405], [0.0, 4.586, -5.405], [-2.162, 9.172, -5.405], [-6.486, 9.172, -5.405], [-2.162, 3.057, -5.405], [-2.162, 7.643, -3.243], [-6.486, 7.643, -3.243], [-2.162, 1.529, -3.243], [-4.324, 6.115, -3.243], [-8.647, 6.115, -3.243], [0.0, 6.115, -3.243], [-4.324, 4.586, -1.081], [-4.324, 10.701, -1.081], [0.0, 4.586, -1.081], [-2.162, 9.172, -1.081], [-6.486, 9.172, -1.081], [-2.162, 3.057, -1.081], [-2.162, 7.643, 1.081], [-6.486, 7.643, 1.081], [-2.162, 1.529, 1.081], [-4.324, 6.115, 1.081], [-8.647, 6.115, 1.081], [0.0, 6.115, 1.081], [-4.324, 4.586, 3.243], [-4.324, 10.701, 3.243], [0.0, 4.586, 3.243], [-2.162, 9.172, 3.243], [-6.486, 9.172, 3.243], [-2.162, 3.057, 3.243], [-2.162, 7.643, 5.405], [-6.486, 7.643, 5.405], [-2.162, 1.529, 5.405], [-4.324, 6.115, 5.405], [-8.647, 6.115, 5.405], [0.0, 6.115, 5.405], [-4.357, 4.527, 7.51], [2.162, 3.084, 7.568], [-4.303, 10.688, 7.56], [0.005, 4.586, 7.559], [-2.152, 3.048, 7.582], [-2.176, 9.095, 7.602], [-4.342, 6.471, 9.19], [-0.003, 0.319, 9.378], [0.042, 6.32, 9.527], [-2.185, 7.68, 9.776], [-2.143, 1.688, 9.813], [-6.482, 7.797, 9.807], [0.706, 4.833, 12.17], [-8.441, 6.093, 12.424], [-0.21, 8.86, 12.482], [1.514, 2.341, 12.952], [-4.477, 8.805, 12.983], [-1.572, 2.03, 13.042], [-2.546, 5.691, 13.13], [2.577, 5.073, 14.133], [0.122, 6.726, 14.197], [-2.139, 8.319, 14.293], [-0.456, 3.794, 14.726], [-3.511, 3.725, 14.854], [-4.729, 6.762, 14.925], [-7.916, 6.829, 15.034], [-2.002, 1.375, 15.867], [-6.269, 4.52, 15.895], [-6.454, 9.048, 15.894], [-1.99, 6.095, 16.149], [0.682, 5.247, 16.68], [-0.337, 8.302, 16.727], [-3.656, 8.324, 16.79], [-4.764, 11.354, 16.779], [-6.333, 6.797, 17.639], [-2.049, 3.691, 17.556], [-4.173, 5.278, 17.677], [0.11, 2.201, 17.645], [-5.793, 9.889, 18.617], [-1.471, 6.876, 18.746], [-2.554, 9.809, 18.622], [1.77, 6.767, 18.616], [-4.191, 7.554, 19.506], [0.115, 4.513, 19.439], [-4.161, 12.162, 19.488], [0.17, 9.095, 19.471], [-5.774, 5.269, 20.39], [-1.435, 2.239, 20.379], [-6.912, 8.34, 20.372], [-2.597, 5.222, 20.408], [-4.171, 9.867, 21.309], [0.154, 6.806, 21.298], [-2.004, 8.337, 21.296], [2.309, 5.267, 21.278], [-7.905, 6.808, 22.221], [-3.629, 3.745, 22.205], [-4.752, 6.806, 22.237], [-0.393, 3.72, 22.184], [-6.33, 4.5, 23.127], [-1.981, 1.453, 23.094], [-6.338, 9.112, 23.121], [-2.033, 6.02, 23.127], [-3.642, 8.345, 23.99], [0.704, 5.331, 23.878], [-4.702, 11.378, 23.976], [-0.375, 8.282, 23.941], [-6.333, 6.817, 24.924], [-2.033, 3.702, 24.951], [-4.204, 5.254, 25.022], [0.173, 2.201, 24.977]]}}], "notes_on_the_results": {"notes": ["in cell 1 the two interfaces together are rich in the semiconductor's anions, as the search could choose among a face's endings and add atoms; a real contact with fewer to draw on could have another barrier", "the search could add or remove atoms at the chemical potentials given, as if from a reservoir, and the interface energy includes what that gained; had the two crystals been their only source, with pure elements left over, the same cells would give 0.86 J/m², or less if those elements reacted in turn", "the calculated gap is 0.2 to 0.4 eV narrower than the measured one"]}, "run_times": ["structure search with the learned potential PET-MAD (140 atoms): 670 s on 16 vCPUs (Intel Xeon).", "r²SCAN relaxation in our DFT code (140 atoms): 166 s on 16 vCPUs (AMD EPYC).", "r²SCAN single point in our DFT code (140 atoms): 395 s on 60 vCPUs (AMD EPYC)."]}